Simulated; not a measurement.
{"formula": "La2TiPt4Ga3", "space_group": "P-4m2", "property": "magnetic ground state among collinear orders", "method": {"name": "r²SCAN", "program": "dft", "known_error": "On metals with no moment on V to Ni or in an f shell in our tests, it told rightly whether a magnet has a net moment or is an antiferromagnet in 4 of 7, gave moments to 7 of 18 that have no magnetic order, and made weak magnets' moments several times too large. Its competing phases and elements may have used any of our builds. Put on one zero, their energies agreed within 0.13 meV per atom in nine of ten, but about one magnetic run in fifty ended in another state."}, "notes": ["The moments are spins alone, and a site's is that within a sphere whose radius is about 0.4 of its atom's shortest bond.", "The values with spin–orbit coupling rest on a further run, with no atom moved and the spins started along c. All the others leave it out.", "r²SCAN can give a metal moments that are too large, or that the real one lacks, and can choose the wrong order."], "caution": "Some of these results are doubtful; see the notes after them.", "values": {"magnetic_order": "antiferromagnetic", "kind_of_order_is_decided_in_this_method": false, "net_moment_μB_per_formula_unit": 0.0, "site_moments_μB": {"La": [0.07, -0.07], "Ti": [0.65, -0.65]}, "with_spin_orbit": {"sizes_of_spin_moments_μB": {"Ti": 0.61}, "net_spin_moment_μB_per_formula_unit": 0.0}, "without_it_on_the_same_k_points": {"sizes_of_spin_moments_μB": {"Ti": 0.65}, "net_spin_moment_μB_per_formula_unit": 0.26}, "list_of_orders": [{"order": "the ground state's order (spins opposed in none of the Ti–Ti pairs at 4.31 Å and all at 10.61 Å)", "energy_meV_per_magnetic_atom": -2.6}, {"order": "spins opposed in none of the Ti–Ti pairs at 4.31 Å and half at 10.61 Å", "energy_meV_per_magnetic_atom": -2.0}, {"order": "parallel spins", "energy_meV_per_magnetic_atom": 0}, {"order": "spins opposed in 1/4 of the Ti–Ti pairs at 4.31 Å and all at 10.61 Å", "energy_meV_per_magnetic_atom": 6.6}]}, "structure": {"cell": {"a": 4.305, "c": 10.611}, "sites": [["La", "2g", 0, 0.5, 0.2545], ["Ti", "1a", 0, 0, 0], ["Pt", "1c", 0.5, 0.5, 0.5], ["Pt", "1d", 0, 0, 0.5], ["Pt", "2g", 0, 0.5, 0.8633], ["Ga", "1b", 0.5, 0.5, 0], ["Ga", "2g", 0, 0.5, 0.6266]], "relaxed_in": "r²SCAN", "starting_structure": "a calculated one from the Alexandria database"}, "ground_state": {"method": "r²SCAN", "program": "dft", "energy_above_hull_meV_per_atom": 33}, "notes_on_the_results": {"notes": ["By their coarse meshes of k-points, the list's energies can be several meV off.", "The magnetic order is undecided, since the lowest states are too close to rank with confidence. One of them has a net moment of 1.2 μB per formula unit, and the values are for another. Spins are parallel out to 9.63 Å, and opposed in all of the Ti–Ti pairs at 10.61 Å and in all at 11.45 Å. The spins form alternating (001) layers, 10.6 Å apart.", "This is the lowest state found from nine collinear starts. The list's distances and energies, per Ti, are from rougher runs with fewer k-points, on the structure relaxed from parallel spins. With the full k-points, and relaxed only where that promised a gain, this state lies 2.2 meV per Ti below parallel spins. Relaxing this order promised next to no gain, so its structure is the one to which the parallel start relaxed. The list leaves out further states, from +36 up."]}}